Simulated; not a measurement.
{"reaction": "HfCl4(OH2) → HfCl4 + H2O", "what": "Loss of OH2 from aquatetrachlorohafnium as a neutral molecule, in the gas", "ligands": {"OH2": "aqua"}, "about": "Each species is calculated as one uncharged molecule in vacuum, in its lowest form found, whatever its form in a real solid, liquid or vapour. Molecules are chosen to fill series, and some have never been made.", "series": ["Loss of OH2 from MCl4(OH2) as a neutral molecule, in the gas", "Loss of L from HfCl4L as a neutral molecule, in the gas", "Loss of OH2 from Hf(OH2)Z4 as a neutral molecule, in the gas"], "method": {"program": "The DFT code, in Gaussian basis sets, with all electrons and scalar relativity (X2C).", "structures": "Shapes, conformers and spins were searched with the learned potential OrbMol-v2. The lowest few of each spin were then relaxed in PBE0-D3(BJ), which also gave the harmonic vibrations. That used x2c-TZVPPall on C and H, and the energies' basis on other atoms.", "energies": "Single points on those structures, each with a search for lower electronic states, in x2c-TZVPPall (quadruple zeta from K on) with added diffuse functions, and with no counterpoise correction. Open shells are unrestricted, and so is a singlet where that lowers it. Each species has the spin that is lowest in ωB97M-V, which is the main method. ωB97M(2) is a double hybrid.", "CCSD(T)": "On restricted Hartree–Fock orbitals, in x2c-TZVPPall, plus MP2's change on going to x2c-QZVPPall with added diffuse functions. Hf to Hg instead have cc-pwCVTZ-PP and cc-pwCVQZ-PP, with core potentials. The valence is correlated, with any shells just under it, and the rest is frozen. It isn't extrapolated to a complete basis.", "thermal_terms": "An ideal gas at 1 bar, of rigid rotors with PBE0-D3(BJ)'s unscaled harmonic vibrations. The entropy of modes under about 100 cm⁻¹ is damped by Grimme's formula. Only one conformer counts, so entropies and free energies of floppy molecules are rough. All the methods share these terms, and the spin–orbit shift.", "charges_and_bond_orders": "Intrinsic charges and spin populations come from the DFT code's own form of intrinsic atomic orbitals, and bond orders are Wiberg–Mayer indices in similar orbitals.", "spin_orbit_coupling": "Its shift is that of self-consistent two-component PBE0, in a triple-zeta basis with spin–orbit core potentials on heavy atoms. A light degenerate radical has its first-order lowering instead, and a free F, Cl or Br atom has its hydride's shift plus that lowering (an atom's from the DFT code's built-in PBE atom)."}, "check_against_measurements": "This reaction counts as unchecked, as the check had too few cases like it. On 25 measured binding enthalpies of neutral ligands (mostly CO on transition metals, and amines and ethers on group 13), ωB97M-V is off by a mean of 13 kJ/mol (12%), and misses the marks that were set beforehand.", "check_of_the_search": "Of 139 random reactions that were searched again, with 2.5 times the effort and other random starts, 0 of 263 species and 2 of 32 saddles came out over 4 kJ/mol lower. The largest fall in a barrier was 41 kJ/mol (13%). The reaction enthalpies moved by a mean of 0.1 kJ/mol (0.04%). That leaves out 1 whose repeat hadn't ended.", "products_less_reactants": {"enthalpy_at_298_K_kJ_per_mol": {"ωB97M-V": 64.0, "PBE0-D3(BJ)": 58.6, "r²SCAN-D4": 60.9, "ωB97M(2)": 62.6, "CCSD(T)": 61.2}, "agreement": "The 5 values agree on its sign. They span 5 kJ/mol, or 8% of ωB97M-V's.", "its_parts_kJ_per_mol": {"ωB97M-V electronic energy": 71.1, "spin–orbit shift": -0.3, "PBE0-D3(BJ) zero-point energy": -9.2, "heating to 298 K": 2.4}, "PBE0-D3(BJ)_entropy_at_298_K_J_per_mol_K": 121, "ωB97M-V_Gibbs_energy_at_1_bar_kJ_per_mol": {"298 K": 28, "500 K": 3, "700 K": -20}, "D3(BJ)_dispersion's_part_of_PBE0's_value_kJ_per_mol": 7.8}, "the_broken_bond_in_PBE0-D3(BJ)": {"ligand": "OH2", "distances_Å": {"Hf–O": 2.346}, "bond_order": 0.28, "relaxed_force_constant_N_per_m": 63, "ligand's_intrinsic_charge_e": 0.14, "ligand's_Bader_charge_e": 0.04, "electronic_energy_to_part_the_unrelaxed_fragments_kJ_per_mol": 95, "their_relaxation_afterwards_kJ_per_mol": {"the rest": -28, "the ligand": -1}}, "ceilings_on_the_rate": {"method": "A rough ceiling, as no path was searched: the equilibrium constant, times the rate at which the two products would rejoin if every collision of hard spheres 5 Å across did so, and at most kT/h. A barrier to rejoining, a change of spin or the need to line up makes the real rate lower, perhaps by powers of ten. It's the forward rate alone, in the high-pressure limit, so a small molecule at a reactor's pressure can be far slower, and a surface far faster. The rates aren't checked against measurements, and an error of 10 kJ/mol changes one 8-fold at 300 °C. The methods share their entropies, whose error can be tenfold too, and isn't in the spread.", "200 °C": {"log10_of_the_rate_per_s": {"ωB97M-V": 9.3, "PBE0-D3(BJ)": 9.9, "r²SCAN-D4": 9.6, "ωB97M(2)": 9.4, "CCSD(T)": 9.6}, "spread_across_methods_in_powers_of_ten": 0.6, "in_ωB97M-V": {"set_by": "the products' parting", "ΔH_kJ_per_mol": 62, "log10_of_the_prefactor_of_exp(−ΔH/RT)_per_s": 16.1}}, "300 °C": {"log10_of_the_rate_per_s": {"ωB97M-V": 10.4, "PBE0-D3(BJ)": 10.9, "r²SCAN-D4": 10.7, "ωB97M(2)": 10.5, "CCSD(T)": 10.7}, "spread_across_methods_in_powers_of_ten": 0.5, "in_ωB97M-V": {"set_by": "the products' parting", "ΔH_kJ_per_mol": 61, "log10_of_the_prefactor_of_exp(−ΔH/RT)_per_s": 16.0}}, "400 °C": {"log10_of_the_rate_per_s": {"ωB97M-V": 11.2, "PBE0-D3(BJ)": 11.6, "r²SCAN-D4": 11.5, "ωB97M(2)": 11.3, "CCSD(T)": 11.4}, "spread_across_methods_in_powers_of_ten": 0.4, "in_ωB97M-V": {"set_by": "the products' parting", "ΔH_kJ_per_mol": 59, "log10_of_the_prefactor_of_exp(−ΔH/RT)_per_s": 15.8}}}, "species": [{"species": "HfCl4(OH2)", "name": "aquatetrachlorohafnium", "formula": "H2Cl4HfO", "spin": "singlet", "starts_relaxed": {"by the learned potential": 40, "by DFT, until clearly higher": 4}, "in_PBE0-D3(BJ)": {"bonds_to_the_centre": [{"ligand": "Cl", "count": 2, "distances_Å": {"Hf–Cl": 2.354}, "bond_order": 0.94, "relaxed_force_constant_N_per_m": 194, "ligand's_intrinsic_charge_e": -0.38}, {"ligand": "Cl", "count": 2, "distances_Å": {"Hf–Cl": 2.318}, "bond_order": 1.07, "relaxed_force_constant_N_per_m": 246, "ligand's_intrinsic_charge_e": -0.31}, {"ligand": "OH2", "count": 1, "distances_Å": {"Hf–O": 2.346}, "bond_order": 0.28, "relaxed_force_constant_N_per_m": 63, "ligand's_intrinsic_charge_e": 0.14}], "angles_degrees": {"Cl–Hf–Cl": [98, 101, 115, 123], "Cl–Hf–O": [78, 87, 172]}, "centre's_charge_e": {"intrinsic": 1.24, "Bader": 2.49}, "dipole_moment_D": 4.49, "highest_filled_level_eV": -9.04, "orbital_gap_eV": 7.16, "zero_point_energy_kJ_per_mol": 78.3, "entropy_at_298_K_J_per_mol_K": 436, "strongest_harmonic_infrared_bands_[cm⁻¹,km/mol]": [[353, 97], [364, 96], [422, 280], [1610, 122], [3904, 119]], "atoms_Å": "Hf 0.000 0.000 0.000; Cl -0.122 1.607 -1.716; Cl -1.911 -0.922 1.017; Cl 0.631 1.418 1.721; Cl 1.826 -1.417 -0.114; O -0.908 -1.257 -1.761; H -1.728 -1.705 -1.529; H -1.060 -0.740 -2.558"}}, {"species": "HfCl4", "name": "hafnium tetrachloride", "formula": "Cl4Hf", "spin": "singlet", "starts_relaxed": {"by the learned potential": 16, "by DFT, until clearly higher": 3}, "in_PBE0-D3(BJ)": {"bonds_to_the_centre": [{"ligand": "Cl", "count": 4, "distances_Å": {"Hf–Cl": 2.302}, "bond_order": 1.08, "relaxed_force_constant_N_per_m": 263, "ligand's_intrinsic_charge_e": -0.31}], "angles_degrees": {"Cl–Hf–Cl": [109, 110]}, "centre's_charge_e": {"intrinsic": 1.23, "Bader": 2.42}, "dipole_moment_D": 0.0, "highest_filled_level_eV": -9.7, "orbital_gap_eV": 7.6, "zero_point_energy_kJ_per_mol": 12.5, "entropy_at_298_K_J_per_mol_K": 368, "strongest_harmonic_infrared_bands_[cm⁻¹,km/mol]": [[103, 8], [397, 250]], "atoms_Å": "Hf 0.000 0.000 0.000; Cl 0.549 -2.233 0.125; Cl 0.094 0.694 -2.193; Cl 1.488 1.227 1.257; Cl -2.131 0.312 0.813"}}, {"species": "H2O", "name": "water", "formula": "H2O", "smiles": "O", "spin": "singlet"}], "run_times": ["search over shapes, conformers and spins, with the learned potential OrbMol-v2, 3 runs (3 to 8 atoms): 13 to 73 s each on 4 vCPUs (AMD EPYC).", "PBE0-D3(BJ) relaxations and vibrations, in the DFT code (8 atoms): 550 s on 8 vCPUs (AMD EPYC).", "single points in four functionals, with PBE0's charges and bond orders, in the DFT code (8 atoms): 92 s on 8 vCPUs (AMD EPYC).", "PBE0-D3(BJ) relaxations and vibrations, in the DFT code, 2 runs (3 to 5 atoms): 7 to 268 s each on 4 vCPUs (AMD EPYC).", "single points in four functionals, with PBE0's charges and bond orders, in the DFT code, 2 runs (3 to 5 atoms): 13 to 47 s each on 4 vCPUs (AMD EPYC).", "PBE0 single points without and with spin–orbit coupling, in the DFT code, 3 runs (3 to 8 atoms): 3 to 19 s each on 4 vCPUs (AMD EPYC).", "CCSD(T) in a triple-zeta basis, and MP2 in a quadruple-zeta one, in the DFT code, 2 runs (5 to 8 atoms): 23 to 89 s each on 16 vCPUs (AMD EPYC).", "CCSD(T) in a triple-zeta basis, and MP2 in a quadruple-zeta one, in the DFT code (3 atoms): 3 s on 4 vCPUs (AMD EPYC).", "PBE0-D3(BJ) single points of the two unrelaxed fragments, in the DFT code (5 atoms): 17 s on 4 vCPUs (AMD EPYC)."]}